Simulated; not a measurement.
{"formula": "GeO2", "space_group": "Ima2", "property": "elastic stiffness", "method": {"name": "r²SCAN, from the stresses under strains of about 1% with the atoms relaxed, at 0 K", "program": "dft", "known_error": "In our tests of r²SCAN on semiconductors and insulators without moments, the bulk modulus was typically 6% from the measured one (167 crystals), and the shear modulus 4%, mostly too high (57)."}, "notes": ["The constants are the independent ones, in Voigt's notation, with x along a and y in the plane of a and b.", "The first three moduli are a polycrystal's, as Hill's means of Reuss's and Voigt's bounds, and they give the sound speeds and the Debye temperature. The hydrostatic bulk modulus is a single crystal's, in the limit of zero pressure. The minimum conductivity is Cahill's estimate of what vibrations alone would carry in the same solid fully disordered, at high temperature, and isn't the crystal's.", "An elastically stable crystal can still have unstable vibrations.", "The remaining notes are on the crystal's structure and ground state.", "The gap in r²SCAN is typically 20 to 30% too narrow, by our tests."], "caution": "Some of these results are doubtful; see the notes after them.", "values": {"bulk_modulus_GPa": 28.6, "shear_modulus_GPa": 15.7, "young_modulus_GPa": 39.8, "poisson_ratio": 0.27, "elastically_stable": true, "elastic_constants_GPa": {"C11": 110, "C12": 48.2, "C13": 15.0, "C22": 37.7, "C23": 4.9, "C33": 44.3, "C44": 10.2, "C55": 13.7, "C66": 27.3}, "density_g_per_cm3": 3.01, "hydrostatic_bulk_modulus_GPa": 20.7, "bulk_modulus_bounds_GPa": [20.7, 36.4], "shear_modulus_bounds_GPa": [12.9, 18.5], "universal_anisotropy_index": 2.9, "bulk_over_shear_modulus": 1.82, "young_moduli_along_x_y_z_GPa": [46.4, 16.5, 42.1], "linear_compressibilities_along_x_y_z_per_TPa": [-9.75, 36.1, 21.9], "longitudinal_sound_speed_km_per_s": 4.05, "transverse_sound_speed_km_per_s": 2.28, "mean_sound_speed_km_per_s": 2.54, "debye_temperature_K": 282, "minimum_lattice_thermal_conductivity_W_per_m_K": 0.67}, "measured": ["Measured on GeO2 (tetragonal, P42/mnm): Debye temperature 870 K.", "Measured on GeO2 (amorphous): Debye temperature 307 K (from elastic constants, sound velocities).", "Measured on GeO2 (amorphous): Poisson's ratio 0.214 (glass).", "Measured on GeO2 (amorphous): Poisson's ratio 0.192.", "Measured on GeO2 (amorphous): Poisson's ratio 0.21.", "Measured on GeO2 (amorphous, glass): Young's modulus 43.3 GPa.", "Measured on GeO2 (amorphous, vitreous): Young's modulus 45 GPa (77 K).", "Measured on GeO2 (P42/mnm): bulk modulus 259 GPa (single crystal, ultrasonics).", "Measured on GeO2 (rutile, P42/mnm): bulk modulus 265 GPa.", "Measured on GeO2 (rutile, P42/mnm): bulk modulus 265 GPa (single crystal, isothermal, K' assumed 4, diamond anvil cell XRD).", "Measured on GeO2 (rutile, P42/mnm): density 6.286 g/cm³ (293 K, X-ray).", "Measured on GeO2 (rutile structure, P42/mnm): density 6.279 g/cm³ (298 K).", "Measured on GeO2 (rutile, P42/mnm): density 6.28 g/cm³ (298 K).", "Measured on GeO2 (amorphous): longitudinal speed of sound 3510 m/s.", "Measured on GeO2 (rutile, P42/mnm): longitudinal speed of sound 8.56 km/s (293 K, Hill average of single-crystal elastic constants, ultrasonic pulse).", "Measured on GeO2 (amorphous): longitudinal speed of sound 3.61 km/s (290 K).", "Measured on GeO2 (amorphous): shear modulus 18 GPa.", "Measured on GeO2 (amorphous, vitreous): shear modulus 18.1 GPa (298 K).", "Measured on GeO2 (amorphous): transverse speed of sound 2.21 km/s (290 K).", "Measured on GeO2 (rutile, P42/mnm): transverse speed of sound 4.85 km/s (polycrystal).", "Measured on GeO2 (rutile, P42/mnm): transverse speed of sound 4.902 km/s (293 K, Hill average of single-crystal elastic constants, ultrasonic pulse)."], "structure": {"cell": {"a": 10.893, "b": 8.327, "c": 5.086}, "sites": [["Ge", "8c", 0.105, 0.139, 0], ["O", "4a", 0, 0, 0.1136], ["O", "4b", 0.25, 0.0585, 0.0655], ["O", "8c", 0.0853, 0.1785, 0.6659]], "relaxed_in": "r²SCAN", "starting_structure": "a calculated one from the Alexandria database"}, "ground_state": {"method": "r²SCAN", "program": "dft", "energy_above_hull_meV_per_atom": 96, "magnetic_order": "none"}, "notes_on_the_results": {"notes": ["The crystal is so anisotropic that its polycrystal's moduli are only a rough guide.", "The remaining notes are on the crystal's structure and ground state.", "The crystal lies 96 meV per atom above another structure of this formula, one from the Materials Project in space group P4_2/mnm."]}, "run_times": {"this_property": ["r²SCAN relaxation in a fixed cell for the elastic constants, 7 runs (12 atoms, 96 k-points): from 8 s (1 step) to 18 s (5 steps) on 16 vCPUs (AMD EPYC), summing to 1.8 min."]}}